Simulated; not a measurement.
{"formula": "MgNbCoIr", "space_group": "F-43m", "property": "Bader charges", "method": {"name": "r²SCAN, with Bader's analysis of the density", "program": "our DFT code", "known_error": "In our tests on over 100 crystals, our DFT code's and VASP's mean charges of an element differed by 0.01 e in the median, and by about 0.3 e at most, in perchlorates, where our DFT code's match a calculation with all the electrons."}, "notes": ["A Bader charge is not an oxidation state: in a salt it's usually smaller, and in an alloy it also counts how the atoms share the space.", "Our own script averages the atoms' charges, and gives any maximum of the density on a bond between two like atoms of a non-metal or metalloid to those atoms.", "Electrons between the atoms, as in an electride, count as an atom's unless the density has a maximum there.", "The values leave out spin–orbit coupling.", "The remaining notes are on the crystal's structure and ground state.", "r²SCAN can give a metal moments that are too large, or that the real one lacks, and can choose the wrong order."], "values": {"mean_charges_e": {"Mg": 1.6, "Nb": 1.23, "Co": -0.55, "Ir": -2.28}, "mean_basin_volumes_Å3": {"Mg": 4.9, "Nb": 13.6, "Co": 15.3, "Ir": 25.6}}, "structure": {"cell": {"a": 6.195}, "sites": [["Mg", "4a", 0, 0, 0], ["Nb", "4b", 0.5, 0.5, 0.5], ["Co", "4c", 0.25, 0.25, 0.25], ["Ir", "4d", 0.75, 0.75, 0.75]], "relaxed_in": "r²SCAN", "starting_structure": "a calculated one from the Alexandria database"}, "ground_state": {"method": "r²SCAN", "program": "our DFT code", "energy_above_hull_meV_per_atom": 0, "magnetic_order": "antiferromagnetic"}, "run_times": {"this_property": ["Our DFT code, r²SCAN single point with Bader charges (8 atoms, 720 k-points, spin-polarised): 54 s on 4 vCPUs (AMD EPYC)."]}}